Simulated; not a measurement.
{"property": "local vibrational modes of a defect", "host": "bulk 2H-MoS₂", "formula": "MoS2", "defect": "N on a site of S paired with a vacancy of S", "symbol": "N_S–v_S", "charge": "-1", "space_group_of_the_host": "P6_3/mmc", "series": ["Local modes of N on a site of S paired with another defect, in bulk 2H-MoS₂", "Local modes of N_S–v_S in bulk 2H-MoS₂, by charge", "Local modes of N_S–v_S(-1) across hosts"], "method": "Every value is calculated by DFT, and not measured, in the plane-wave PAW program VASP 6.6.1, and is in the meta-GGA r²SCAN unless it's under another method's name. The cell has 72 sites, on the measured lattice (Physical Review B 65, 0921051, 2002), with one mean-value k-point, a cutoff of 500 eV and the PAW files Mo_sv_GW, N_GW_new and S_GW. Its charge has a uniform background, and its forces no correction for that. Each run began with a rough one in PBEsol, from neutral atoms, whose mismatch in charge can set off a BRMIX warning there. The form and spin that it starts from were the lowest at this charge in HSE06, in a search of many sites, shapes and spins in our DFT code, on an earlier build, in which this charge is stable for some Fermi levels. That leaves out states whose carrier spreads into the host's bands. Such a search misses a lower form in about 4% of cases. r²SCAN relaxed that start, and moved the light atom (N#1) by ±0.02 Å along three axes. The other force constants began as the perfect supercell's in r²SCAN, with guessed springs for new bonds. Those that a local mode needs were then calculated, by further moves along it, until at least 95% of it lay along calculated moves. That analysis is by our own code. To compare methods, the screened hybrid HSE06 and the GGAs PBEsol and RPBE were each set to relax the defect in that cell, and to move it there along the highest of those modes, up to three (only the highest of a degenerate set), allowing for a small change in their shape. All keep that one lattice. Each method's own would change its values. There is no dispersion term, spin–orbit coupling, temperature or zero-point expansion of the lattice.", "lab_check": "For modes of heavier atoms, r²SCAN passed a check against 45 measured lines in semiconductors, with none in an oxide. It found no mode for one. Its harmonic values of the rest were 2.0% off on average and 9% at worst, and its changes between defects in one host were 8% off, with the right sign in 269 of the 270 that were over 3%. HSE06 was about 2% off, and PBEsol and RPBE 3 to 4% too low. Over both H and heavier atoms, 45 isotope shifts were 4.6% off. Most of the measured lines were read in abstracts, reviews and tables, and no mode in a gap of the host's bands was among them.", "known_error": "In 95 defects in oxides, nitrides and other crystals with wide gaps, a cell of about twice this size changed local modes by 0.5% on average and 2.6% at most, but for one that relaxed otherwise. A 2×2×2 k-mesh changed those of about 120 defects by 0.2% on average and 3% at most. Harder PAW files at 950 eV changed 115 defects' modes by 0.5% on average and 7% at most. Moving every atom changed three defects' by at most 0.2%. A mode near a band's edge can count as local in one cell and not in another, and one can be missed if it's weakly localised, above all in a gap, or if it lies mostly on a displaced neighbour. Under 1,000 cm⁻¹ HSE06's values, which come from its forces, are now and then rough. ", "definitions": "A local mode here lies outside the perfect crystal's phonon bands (over 1% above their top, or in a gap and 2.5% clear of them), and has at least 30% of its kinetic energy on the light atoms and their neighbours. The defect's other atoms may have modes of their own, which are given apart, and only where they were calculated and lie over 2% above the bands. The point group is that of the atoms within about 3 Å of the defect, to 0.05 Å. Modes that it makes degenerate are given as one, at their mean, since the cell's shape and its k-points can split them, and can lower the point group too. Wavenumbers are harmonic unless they're called anharmonic, and are for each element's commonest isotope. Whether a mode shows in infrared absorption or Raman scattering isn't calculated. A light atom's force constants and own wavenumbers are with every other atom held, along its three principal axes, and aren't lines of a spectrum. Its quartiles are those of the wavenumbers among which its kinetic energy along that axis is shared once all atoms move. Inside the host's bands these are rough, since they rest mostly on the perfect crystal's force constants, and are no sharp lines. A small v is a vacancy.", "structure_in_r²SCAN": {"shape": "One N lies 0.98 Å from a 3-fold site of S, with 3 Mo at 1.94 Å. A 3-fold site of S is empty, 2.13 Å from the N.", "point_group": "C3v", "atoms_Å": {"N#1": "0.000 0.000 0.000", "Mo#2": "1.611 0.929 0.546", "Mo#3": "-1.612 0.929 0.547", "Mo#4": "-0.001 -1.861 0.556"}, "largest_force_left_eV/Å": 0.006}, "electrons_in_r²SCAN": {"net_spin_μB": 2, "moments_in_the_atoms'_spheres_μB": {"N#1": -0.08, "Mo#2": 0.52, "Mo#3": 0.52, "Mo#4": 0.54}, "least_gap_within_one_spin_at_the_k_point_eV": 0.76, "energies_of_other_net_spins_above_it_unrelaxed_eV": {"0 μB, with every electron paired (opposed spins weren't tried, and may lie lower)": 0.48, "4 μB": 1.29}}, "top_of_the_host's_phonon_bands_in_r²SCAN": "476 cm⁻¹, from the force constants of a perfect cell of 120 sites. Those lack the long-range field of the longest longitudinal optical waves, which may lie higher, or in a gap. Without that field a gap among the optical bands can also close, and a mode in it then isn't listed.", "local_modes": [{"r²SCAN_wavenumber_cm⁻¹": 657, "degeneracy": 2, "split_in_this_cell_into_cm⁻¹": [661, 654], "lies": "38% above the host's phonon bands", "shares_of_its_kinetic_energy": {"N#1": 0.93, "Mo#2": 0.02, "Mo#3": 0.02, "Mo#4": 0.02}, "isotopes_in_r²SCAN": [{"change": "¹⁵N in place of ¹⁴N at N#1", "wavenumber_cm⁻¹": 637, "shift_cm⁻¹": -20.7}], "by_method_cm⁻¹": {"r²SCAN": 661, "HSE06": 653, "PBEsol": 661, "RPBE": 652}, "methods'_range_as_%_of_their_mean": 1.5}, {"r²SCAN_wavenumber_cm⁻¹": 487, "degeneracy": 1, "lies": "2% above the host's phonon bands, but so near them that the longest longitudinal optical waves, which the cell lacks, may reach it", "shares_of_its_kinetic_energy": {"N#1": 0.41, "Mo#2": 0.08, "Mo#3": 0.08, "Mo#4": 0.08}, "moves_for_a_longest_of_1": {"N#1": "0.00 0.00 -1.00", "Mo#2": "0.11 0.06 0.12", "Mo#3": "-0.11 0.06 0.12", "Mo#4": "0.00 -0.12 0.12"}, "changes_of_bonds_with_those_moves": {"N#1–Mo#2": 0.43, "N#1–Mo#3": 0.43, "N#1–Mo#4": 0.44}, "direction_of_N#1's_move": "0° from the c axis", "isotopes_in_r²SCAN": [{"change": "¹⁵N in place of ¹⁴N at N#1", "no_value": "It then mixes with other modes, or no longer counts as local."}], "by_method_cm⁻¹": {"r²SCAN": 487, "HSE06": 498, "PBEsol": 478, "RPBE": 481}, "methods'_range_as_%_of_their_mean": 4.0}], "light_atoms_in_r²SCAN": [{"atom": "N#1", "neighbours_Å": {"Mo#2": 1.938, "Mo#3": 1.939, "Mo#4": 1.942}, "principal_axes": [{"axis": "-0.99 -0.13 0.00", "force_constant_eV/Å²": 21.1, "own_wavenumber_cm⁻¹": 639, "quartiles_cm⁻¹": [660, 660, 660]}, {"axis": "-0.13 0.99 0.00", "force_constant_eV/Å²": 20.6, "own_wavenumber_cm⁻¹": 633, "quartiles_cm⁻¹": [650, 650, 650]}, {"axis": "0.00 0.00 1.00", "force_constant_eV/Å²": 8.51, "own_wavenumber_cm⁻¹": 407, "quartiles_cm⁻¹": [340, 450, 490]}]}], "bonds_by_method_Å": {"mean from N#1 to Mo#2, Mo#3 and Mo#4": {"r²SCAN": 1.94, "HSE06": 1.936, "PBEsol": 1.94, "RPBE": 1.947}}, "host_crystal": {"primitive_cell_Å": ["3.1690 0.0000 0.0000", "-1.5845 2.7444 0.0000", "0.0000 0.0000 12.3240"], "supercell_matrices": {"72 sites": [[2, 4, 0], [2, -2, 0], [-1, 0, -1]]}}, "run_times": ["r²SCAN relaxation, force constants and local modes, in VASP, in the small cell (71 atoms): 2,677 s on 16 vCPUs (AMD EPYC).", "HSE06 relaxation and displacements, in VASP, in the small cell (71 atoms): 12,395 s on 32 vCPUs (Intel Xeon).", "PBEsol relaxation and displacements, in VASP, in the small cell (71 atoms): 1,452 s on 16 vCPUs (Intel Xeon).", "RPBE relaxation and displacements, in VASP, in the small cell (71 atoms): 1,302 s on 16 vCPUs (Intel Xeon).", "r²SCAN single point at another spin, in VASP, in the small cell, 2 runs (71 atoms): 276 to 1,125 s each on 16 vCPUs (Intel Xeon)."]}